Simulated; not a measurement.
{"formula": "Y2Mg", "space_group": "Cmcm", "property": "orbital make-up of the electronic states", "method": {"name": "r²SCAN, with Löwdin's projections of the states", "program": "our DFT code", "known_error": "In our tests on 61 crystals, our DFT code and VASP agreed within 0.05 eV on a centre and 1 point on a share nine times in ten, but another choice of orbitals often changes a share by 10 to 60% of itself, and typically moves a centre by 0.1 eV, or by 0.3 for an early metal's d and 0.7 for a metal's p."}, "notes": ["Our DFT code projects the states on free atoms' orbitals, made orthogonal by Löwdin's method, and our own script averages over energy, so counts and shares are approximate.", "A shell's centre is the mean energy of the middle 80% of its filled states, over all its element's atoms, and its marks are the means around their 10% and 90% points. Its count includes its share of the bonds, so a formally empty shell has one too.", "Energies are from the Fermi level, and states are counted down to −17 eV. A shell may have gaps between its marks, so its centre is a mean and needn't be a level. Weight in a distant band can pull a mark far out, and the centre too.", "Densities of states are of both spins, and are converged to about 5%, except beside narrow peaks and in dips. Those at the Fermi level are averaged over about 0.1 eV, so beside a steep edge they take in its tail.", "The rest of the states lies in shells that aren't named, such as most elements' outer s, or in no orbital, as between the atoms. Most metals' empty p shells aren't projected on, so their neighbours' counts and shares take in part of that weight.", "The d shell of Y is wide enough to take in part of the neighbours' states, so its weight in the filled states and at the Fermi level can be too high."], "caution": "The crystal's structure or ground state is in some doubt; see the notes after the results.", "structure": {"cell": {"a": 3.767, "b": 17.163, "c": 5.47}, "sites": [["Y", "4c", 0, 0.0881, 0.25], ["Y", "4c", 0, 0.7726, 0.25], ["Mg", "4c", 0, 0.4308, 0.25]], "relaxed_in": "r²SCAN", "starting_structure": "a calculated one from the Alexandria database"}, "values": {"filled_shells": {"Y 4d": {"electrons_per_atom": 2.3, "centre_eV": -0.91, "lower_mark_eV": -2.4, "upper_mark_eV": -0.2}}, "states_at_the_fermi_level_per_eV_per_atom": 1.0, "mean_states_per_eV_per_atom_in_ranges_from_the_fermi_level": {"−1.5 to 0 eV": 1.01, "−0.3 to 0 eV": 1.28, "0 to 0.3 eV": 0.96, "0 to 1.5 eV": 0.91}, "shares_at_the_fermi_level_percent": {"Y 4d": 82, "the rest": 18}, "states_at_the_fermi_level_per_eV_per_atom_of_its_element": {"Y 4d": 1.23}}, "ground_state": {"method": "r²SCAN", "program": "our DFT code", "energy_above_hull_meV_per_atom": 8, "magnetic_order": "none"}, "notes_on_the_results": {"notes": ["Within 1.5 eV of the Fermi level the density of states, per eV and atom and averaged over about 0.1 eV, is highest (1.64) at the upper end of that range. Within 1.5 eV of the Fermi level it is lowest (0.61) at the lower end of that range.", "The remaining notes are on the crystal's structure and ground state.", "Only estimates put some other structures of this formula higher, so one may still be lower. They rest on stored DFT results in our DFT code's r²SCAN."]}, "run_times": {"this_property": ["Our DFT code, r²SCAN single point with density of states (6 atoms, 700 k-points, 3,888-point k-mesh for the density of states): 29 s on 16 vCPUs (AMD EPYC)."]}}